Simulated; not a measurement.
{"formula": "WO3", "space_group": "Pbcm", "property": "dielectric response", "method": {"name": "r²SCAN perturbation theory, at 0 K", "program": "dft", "known_error": "In our tests against measurements, in r²SCAN, electronic permittivities over 5, in transition metals' compounds, were typically 16% too high (12 crystals)."}, "notes": ["The indices and the reflectance, at normal incidence, hold well below the gap and above the vibrations, and the polarisability is by Clausius and Mossotti's relation. A single permittivity is a mean over directions, and the single index and the reflectance follow from the mean electronic permittivity. The principal indices are listed lowest first, and the birefringence is their spread.", "Tensors have x along a and y in the plane of a and b, and a Born tensor is that of the atom at its site's listed position, with a row for each direction of the field. An element's sites are numbered in the structure's order.", "The listed frequencies are harmonic, at Γ and transverse, with each degenerate set given once, and a negative one is imaginary. Stability away from Γ wasn't calculated.", "The values leave out spin–orbit coupling.", "The remaining notes are on the crystal's structure and ground state.", "The gap in r²SCAN is typically 20 to 30% too narrow, by our tests."], "values": {"static_permittivity": null, "electronic_permittivity": 5.16, "ionic_permittivity": null, "refractive_index": 2.27, "principal_refractive_indices": [2.131, 2.215, 2.457], "birefringence": 0.326, "reflectance_below_the_gap": 0.151, "electronic_polarisability_Å3_per_formula_unit": 7.74, "static_permittivity_tensor": null, "electronic_permittivity_tensor": [[4.54, 0, 0], [0, 4.91, 0], [0, 0, 6.04]], "born_charges_e": [{"site": "W", "mean": 8.72, "tensor": [[7.37, -0.18, 0], [-0.64, 8.15, 0], [0, 0, 10.63]]}, {"site": "O1", "mean": -3.42, "tensor": [[-1.09, -0.13, -0.48], [-0.11, -1.2, -0.41], [-0.98, -0.96, -7.96]]}, {"site": "O2", "mean": -2.77, "tensor": [[-0.99, 0.33, 0], [0.72, -5.94, 0], [0, 0, -1.38]]}, {"site": "O3", "mean": -2.53, "tensor": [[-5.29, -0.18, 0], [-0.54, -1.01, 0], [0, 0, -1.28]]}], "infrared_active_frequencies_cm-1": [76, 78, 202, 245, 253, 264, 283, 284, 309, 323, 327, 330, 330, 375, 607, 712, 759, 790, 798, 1008, 1058], "permittivity_that_each_adds": null, "other_optical_frequencies_cm-1": [-56, 33, 83, 85, 131, 196, 221, 244, 252, 272, 292, 298, 323, 331, 332, 358, 379, 424, 456, 578, 702, 782, 800, 1021], "highest_polar_longitudinal_frequency_cm-1": 1060}, "measured": ["Measured on WO3 (P21/c): electronic permittivity 5 (300 K).", "Measured on WO3 (P21/c): refractive index 2.3.", "Measured on WO3 (P21/c): refractive index 2.5 (single crystal, 298 K, mean of principal indices, modified Chaulnes method).", "Measured on WO3 (P21/c): size of the birefringence 0.42 (single crystal, 298 K, maximum birefringence, modified Chaulnes method)."], "structure": {"cell": {"a": 3.907, "b": 7.673, "c": 7.45}, "sites": [["W", "4d", 0.0608, 0.0298, 0.25], ["O", "4a", 0, 0, 0], ["O", "4d", 0.0076, 0.2598, 0.25], ["O", "4d", 0.4906, 0.5132, 0.25]], "relaxed_in": "r²SCAN", "starting_structure": "a calculated one from the Materials Project"}, "ground_state": {"method": "r²SCAN", "program": "dft", "energy_above_hull_meV_per_atom": 0, "magnetic_order": "none"}, "notes_on_the_results": {"notes": ["The static permittivity is too unsure to count as a result. A vibration at Γ is imaginary, at 56i cm⁻¹, so in r²SCAN the crystal would distort, unless zero-point motion or heat holds it. The ions' response holds only at a minimum. Moving the atoms along the vibration at 56i cm⁻¹ would lower the space group to P2_12_12. As calculated, the static permittivity would be 10.7 along a, 15.6 along b and 394 along c, with a mean of 140.", "The lowest optical vibration's kinetic energy is 100% O, and the highest one's 99% O.", "By site, the lowest vibration's kinetic energy is 50% O1 and 50% O2.", "The structure's symmetry forbids piezoelectricity."]}, "run_times": {"this_property": ["r²SCAN DFPT Γ-point phonons, permittivity and Born charges with their ground state (16 atoms, 72 k-points, further k-points of its own for the field's response): 86 s on 16 vCPUs (AMD EPYC)."]}}